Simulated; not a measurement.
{"formula": "CdZnTe2", "space_group": "Cm", "property": "point defect", "of": {"defect": "Dy on Cd's site", "site": ["Cd", "2a", 0.2414, 0, 0.9093]}, "method": {"name": "HSE06 supercell at one k-point, with the atoms held where r²SCAN+rVV10 left them after a search in PBEsol, and corrected for its size, with the 4f electrons of Dy held in the core, as many as Dy³⁺ has", "program": "VASP 6.6.1, with our DFT code for the band gap and the permittivities, and pydefect 0.10.1 for the correction", "known_error": "This sort of defect wasn't checked systematically, but donors' levels deeper than 0.1 eV were 0.3 eV from measured ones on average, and anion vacancies' 0.5 eV; any level at which the 4f shell of Dy gains or loses an electron is missing, and so is any charge that needs one."}, "notes": ["Charges from +1 to −3 were calculated, in a supercell of 48 atoms whose images lie 10.6 Å apart. There, at one mean-value k-point, away from Γ, VASP relaxed 24 defect structures with PBEsol, and then, with r²SCAN+rVV10, the best at each charge that the defect held. A relaxation stops, often at its first step in the second functional, once it is predicted to gain under 4 meV more in the first or 8 meV in the second, and that gain is counted. One that runs out of steps may have up to 50 meV left. The size correction (after Kumagai and Oba) uses a static permittivity of 10.0 to 10.6 by axis. Of two sites it is on the one that is lowest at a charge of +1, by 0.01 eV in PBEsol. Its other charges were started only there, and on another site its levels may differ.", "Only the nearest neighbours are listed, so longer bonds may be left out.", "A shallow level's depth isn't the hybrid's own, since the model takes its mass and permittivity from the study in r²SCAN.", "The remaining notes are on the crystal's structure and ground state.", "The gap in r²SCAN+rVV10 is typically 20 to 30% too narrow, by our tests.", "With spin–orbit coupling a gap in r²SCAN+rVV10 is usually too narrow, so it needn't be nearer the real one than the gap without."], "caution": "Some of these results are doubtful; see the notes after them.", "values": {"host_band_gap_eV": 1.84, "stable_charges": [1, 0], "transition_levels": [{"charges": "+1/0", "above_valence_band_eV": 1.82, "below_conduction_band_eV": 0.02, "kind": "shallow donor"}]}, "structure": {"cell": {"a": 16.469, "b": 4.433, "c": 7.714, "beta": 117.39}, "sites": [["Cd", "2a", 0, 0, 0], ["Cd", "2a", 0.2414, 0, 0.9093], ["Zn", "2a", 0.4921, 0, 0.4873], ["Zn", "2a", 0.7496, 0, 0.4172], ["Te", "2a", 0.0501, 0, 0.6985], ["Te", "2a", 0.3097, 0, 0.3185], ["Te", "2a", 0.5676, 0, 0.248], ["Te", "2a", 0.8088, 0, 0.7966]], "relaxed_in": "r²SCAN+rVV10", "starting_structure": "a calculated one from the Alexandria database"}, "ground_state": {"method": "r²SCAN+rVV10", "program": "our DFT code", "energy_above_hull_meV_per_atom": 19, "magnetic_order": "none"}, "notes_on_the_results": {"notes": ["VASP then ran HSE06 on three of the defect's structures and on the perfect cell, with the atoms held. Those are the states that were stable in r²SCAN or might become so, and the hybrid hasn't tested any other charge. The valence-band top is the perfect cell's highest level, moved by r²SCAN's step from its k-point to the true top, and the gap of 1.8 eV is HSE06's by our DFT code. These values leave out spin–orbit coupling, which narrows the ground state's gap by 0.25 eV.", "As the Fermi level rises through the gap, the defect's charge goes from +1 to 0. (+1/0) is shallow: no deeper state of its electron was found, and a hydrogen-like model with a calculated band mass of 0.12 free-electron masses binds it by roughly 0.016 eV. No negative state was found to be stable in the gap (though the crossing (+1/−1) lies only 0.02 eV inside the conduction band).", "Counting from the valence-band top, the study from r²SCAN+rVV10's energies, in the same gap, has (+1/−1) at 1.68 eV.", "At a charge of +1, it has 4 Te at 2.90 to 2.94 Å, where Cd had 4 Te at 2.79 to 2.82 Å, and one Zn atom has moved 4.5 Å off its site.", "At a charge of −3 at least one starting structure didn't settle, or rearranged the whole cell, and is left out. The 4f electrons of Dy are held in the core, so any band edge, level or trapping that they would bring is left out.", "The remaining notes are on the crystal's structure and ground state.", "Another structure of this formula, one from the Materials Project in space group I-42d, lies 15 meV per atom below the crystal."]}, "run_times": {"this_property": ["Our DFT code, r²SCAN single point, 2 runs (8 atoms): 11 s (45 k-points) and 26 s (160 k-points) on 4 vCPUs (AMD EPYC).", "Our DFT code, r²SCAN single point with band energies, 2 runs (8 atoms, 45 k-points): 12 s (bands at 5 k-points) and 32 s (bands at 92 k-points) on 4 vCPUs (AMD EPYC).", "Our DFT code, HSE06 single point (8 atoms, 72 k-points): 2.5 min on 16 vCPUs (AMD EPYC).", "Our DFT code, r²SCAN single point with band energies (8 atoms, 80 k-points, bands at 4 k-points): 19 s on 4 vCPUs (AMD EPYC).", "Our DFT code, r²SCAN DFPT Γ-point phonons, permittivity and Born charges with their ground state (8 atoms, 96 k-points, 450-point k-mesh for the density and further k-points of its own for the field's response): 2.1 min on 16 vCPUs (AMD EPYC).", "pydefect, finite-size charge corrections, 30 runs: 2 to 4 s each on 4 vCPUs (AMD EPYC), summing to 70 s.", "Its runs, timed or not, include those on the perfect crystal, and the semilocal search for the defect's structures."]}}